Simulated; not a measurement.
{"formula": "Zr3NiRhPtAl3", "space_group": "P-6", "property": "electric field gradients and quadrupole couplings", "method": {"name": "r²SCAN", "program": "our DFT code", "known_error": "These runs use's own PAW data, which differ from the ground state's."}, "notes": ["The gradients are for atoms at rest. Vzz is the tensor's principal value of largest size. A coupling is the size of eQVzz/h, for the isotope's tabulated quadrupole moment Q (Stone, IAEA, INDC(NDS)-0833, 2021).", "Spin–orbit coupling is left out, which can move the gradients at and beside Pt. In our tests it moved some heavy elements' by next to nothing, and Bi's in Bi₂Se₃ by over half.", "We haven't compared a gradient at Pt with measurement, so the known error doesn't cover it."], "caution": "Some of these results are doubtful; see the notes after them.", "values": {"sites": {"Zr": {"Vzz_1e21_V_per_m2": 4.51, "asymmetry": 0.08, "isotope": "91Zr", "quadrupole_coupling_size_MHz": 19.2, "highest_NQR_line_MHz": 5.75}, "Ni": {"Vzz_1e21_V_per_m2": 3.42, "asymmetry": 0.0, "isotope": "61Ni", "quadrupole_coupling_size_MHz": 13.4, "highest_NQR_line_MHz": 6.69}, "Rh": {"Vzz_1e21_V_per_m2": 19.9, "asymmetry": 0.0}, "Pt": {"Vzz_1e21_V_per_m2": 43.0, "asymmetry": 0.0, "Vzz_axis": "along c"}, "Al": {"Vzz_1e21_V_per_m2": 0.92, "asymmetry": 0.83, "isotope": "27Al", "quadrupole_coupling_size_MHz": 3.27, "highest_NQR_line_MHz": 0.889}}}, "structure": {"cell": {"a": 7.131, "c": 3.456}, "sites": [["Zr", "3j", 0.0082, 0.4054, 0], ["Ni", "1a", 0, 0, 0], ["Rh", "1d", "1/3", "2/3", 0.5], ["Pt", "1f", "2/3", "1/3", 0.5], ["Al", "3k", -0.0014, 0.7542, 0.5]], "relaxed_in": "r²SCAN", "starting_structure": "a calculated one from the Open Quantum Materials Database"}, "ground_state": {"method": "r²SCAN", "program": "our DFT code", "energy_above_hull_meV_per_atom": 0, "magnetic_order": "none"}, "notes_on_the_results": {"notes": ["By Löwdin's projections in our DFT code, Pt's d orbitals hold 8.90 electrons, and dxy + dx²−y² − (dxz + dyz)/2 − dz² is 0.00, with z along the axis of Vzz. These counts move charge from anions to cations, so they compare only between sites with like neighbours, and to about 0.03 electron. A positive imbalance makes Vzz more positive, but uneven p orbitals, which aren't counted, often outweigh it.", "The gradient at Pt is what is left of large parts that cancel.", "The gradient at Ni is less sure than the known error says. In our repeats of gradients over 0.3 × 10²¹ V/m² that passed our other checks, our DFT code's and VASP's sizes differed by over a quarter at 17 of 48 sites of Ni, against 4% of the sites of most other elements.", "At Zr, Ni, Rh and Al, a coarser mesh of k-points may change the gradient by up to a quarter, or by 0.04 × 10²¹ V/m² where it is small.", "Where the asymmetry is near 1, Vzz's sign and axis say little."]}, "run_times": {"this_property": ["Our DFT code, r²SCAN single point with electric field gradients (9 atoms, 3,456 k-points): 2.9 min on 4 vCPUs (Intel Xeon).", "Our DFT code, r²SCAN single point with electric field gradients on a coarser k-mesh as a check (9 atoms, 1,458 k-points): 56 s on 4 vCPUs (Intel Xeon).", "Our DFT code, r²SCAN single point (9 atoms, 686 k-points): 27 s on 4 vCPUs (AMD EPYC).", "Together these used 17 vCPU-minutes."]}}